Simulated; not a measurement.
{"formula": "Gd2BiAuO6", "space_group": "P-1", "property": "effective masses", "method": {"name": "r²SCAN without spin–orbit coupling or phonons, as the bare bands' conductivity masses, averaged over each edge's carriers at 300 K", "program": "The DFT code and BoltzTraP2 26.3.1", "known_error": "We have no test on magnets, whose masses depend strongly on the functional."}, "notes": ["A carrier's mass is the harmonic mean over directions.", "The distance to the next band is the least at one k-point, among the states within 0.1 eV of the edge.", "The moments are held in their order, which a real crystal may have lost at 300 K. Another order, even of nearly the same energy, can halve or double a heavy mass.", "The remaining notes are on the crystal's structure and ground state.", "r²SCAN can choose the wrong magnetic order, or give one to a crystal that really has none."], "caution": "Some of these results are doubtful; see the notes after them.", "structure": {"cell": {"a": 3.69, "b": 5.631, "c": 7.133, "alpha": 89.87, "beta": 103.03, "gamma": 91.55}, "sites": [["Gd", "2i", 0.389, 0.4716, 0.732], ["Bi", "1a", 0, 0, 0], ["Au", "1b", 0, 0, 0.5], ["O", "2i", 0.1295, 0.7948, 0.297], ["O", "2i", 0.1585, 0.3088, 0.3917], ["O", "2i", 0.477, 0.7359, 0.9755]], "relaxed_in": "r²SCAN", "starting_structure": "a calculated one, made by putting other elements into a structure from the Materials Project or the Crystallography Open Database and relaxing it with the learned potential PET-OMat"}, "values": {"electron_mass_mₑ": 0.86, "electron_masses_by_direction_mₑ": {"at 19° from [01−1]": 0.58, "at 15° from [1−1−1]": 0.91, "at 29° from [101]": 1.5}, "electron_density_of_states_mass_mₑ": 0.89, "effective_density_of_conduction_states_at_300_K_per_cm3": 2.1e+19, "distance_to_the_next_conduction_band_of_its_spin_eV": 0.56, "hole_mass_mₑ": 1.6, "hole_masses_by_direction_mₑ": {"at 4° from the normal to the ac plane": 0.68, "at 8° from [10−1]": 3.5, "at 28° from [101]": 8.3}, "hole_density_of_states_mass_mₑ": 2.6, "effective_density_of_valence_states_at_300_K_per_cm3": 1e+20, "distance_to_the_next_valence_band_of_its_spin_eV": 0.11}, "ground_state": {"method": "r²SCAN", "program": "dft", "energy_above_hull_meV_per_atom": 35, "magnetic_order": "antiferromagnetic"}, "notes_on_the_results": {"notes": ["The gap of these bands, 0.94 eV, is well under HSE06's, 1.71, so their edges may be other states than the real ones, or have other shapes.", "The magnetic cell is twice as large as the crystal's primitive cell. That folds the bands, so the next band can be the same one, brought from another wavevector.", "The remaining notes are on the crystal's structure and ground state.", "At its size, the gap in r²SCAN is typically 20 to 40% too narrow, by our tests, and can be under half the real one."]}, "run_times": {"this_property": ["r²SCAN single point with band energies, 5 runs (20 atoms, 128 k-points, spin-polarised): from 36 s (bands at 266 k-points) to 2.8 min (bands at 320 k-points) on 16 vCPUs, summing to 6.0 min.", "BoltzTraP2, band interpolation and Boltzmann transport (20 atoms, 8 bands, 627 irreducible k-points): 6 s on 4 vCPUs (AMD EPYC).", "Together these used 96 vCPU-minutes."]}}